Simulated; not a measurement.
{"formula": "Mn2(PO4)(P2O7)", "space_group": "P-1", "property": "electric field gradients and quadrupole couplings", "method": {"name": "r²SCAN+U (U = 1.7 eV on Mn)", "program": "dft", "known_error": "In our tests on 74 crystals, none a known magnet or with a U, 83 quadrupole couplings lay typically 10% from the measured ones, but small ones can be far off, and in four salts with nearly degenerate d orbitals Fe's Mössbauer splittings were mostly 1.6 to 3 times too large."}, "notes": ["The gradients are for atoms at rest. Vzz is the tensor's principal value of largest size. A coupling is the size of eQVzz/h, for the isotope's tabulated quadrupole moment Q (Stone, IAEA, INDC(NDS)-0833, 2021). A site's number counts its element's sites in the structure's order.", "The gradients are those of the magnetic state, whose order, uneven filling of the orbitals or slight distortion can give a site a gradient or an asymmetry that the structure's symmetry forbids. Where it makes a site's atoms differ, the largest is given. An NQR line leaves out the hyperfine field of that order, which would split it.", "The remaining notes are on the crystal's structure and ground state.", "In our tests on oxides, the gap in r²SCAN with a U missed measured ones by 0.5 eV on average, and was about as often too wide as too narrow.", "r²SCAN+U can choose the wrong magnetic order, or give one to a crystal that really has none.", "With a U, an order of the d orbitals can distort a crystal far more than it really does."], "caution": "Some of these results are doubtful; see the notes after them.", "structure": {"cell": {"a": 7.084, "b": 7.151, "c": 8.616, "alpha": 72.28, "beta": 71.58, "gamma": 71.38}, "sites": [["Mn", "2i", 0.1134, 0.1412, 0.0357], ["Mn", "2i", 0.3671, 0.3787, 0.4613], ["P", "2i", 0.0447, 0.4657, 0.2436], ["P", "2i", 0.3196, 0.9407, 0.7129], ["P", "2i", 0.4622, 0.8392, 0.2101], ["O", "2i", 0.0374, 0.6337, 0.0823], ["O", "2i", 0.0543, 0.2589, 0.2103], ["O", "2i", 0.1384, 0.5045, 0.6102], ["O", "2i", 0.1378, 0.9696, 0.8734], ["O", "2i", 0.2444, 0.4529, 0.2817], ["O", "2i", 0.262, 0.8957, 0.1593], ["O", "2i", 0.2778, 0.1071, 0.5652], ["O", "2i", 0.3507, 0.2302, 0.9287], ["O", "2i", 0.3803, 0.7275, 0.6903], ["O", "2i", 0.4618, 0.68, 0.3745], ["O", "2i", 0.492, 0.0383, 0.2332]], "relaxed_in": "r²SCAN+U (U = 1.7 eV on Mn)", "starting_structure": "a calculated one from the Materials Project"}, "values": {"sites": {"Mn1": {"Vzz_1e21_V_per_m2": -3.11, "asymmetry": 0.49, "Vzz_axis": "towards a neighbouring O", "isotope": "55Mn", "quadrupole_coupling_size_MHz": 24.8, "highest_NQR_line_MHz": 7.14}, "Mn2": {"Vzz_1e21_V_per_m2": -5.05, "asymmetry": 0.3, "Vzz_axis": "towards a neighbouring O", "isotope": "55Mn", "quadrupole_coupling_size_MHz": 40.3, "highest_NQR_line_MHz": 11.9}, "P1": {"Vzz_1e21_V_per_m2": 1.72, "asymmetry": 0.72}, "P2": {"Vzz_1e21_V_per_m2": 5.96, "asymmetry": 0.99}, "P3": {"Vzz_1e21_V_per_m2": 4.58, "asymmetry": 0.5}, "O1": {"Vzz_1e21_V_per_m2": 12.5, "asymmetry": 0.3, "isotope": "17O", "quadrupole_coupling_size_MHz": 7.74, "highest_NQR_line_MHz": 2.28}, "O2": {"Vzz_1e21_V_per_m2": 12.4, "asymmetry": 0.61, "isotope": "17O", "quadrupole_coupling_size_MHz": 7.7, "highest_NQR_line_MHz": 2.17}, "O3": {"Vzz_1e21_V_per_m2": 11.6, "asymmetry": 0.21, "isotope": "17O", "quadrupole_coupling_size_MHz": 7.2, "highest_NQR_line_MHz": 2.14}, "O4": {"Vzz_1e21_V_per_m2": -12.3, "asymmetry": 0.53, "isotope": "17O", "quadrupole_coupling_size_MHz": 7.6, "highest_NQR_line_MHz": 2.17}, "O5": {"Vzz_1e21_V_per_m2": 10.8, "asymmetry": 0.39, "isotope": "17O", "quadrupole_coupling_size_MHz": 6.67, "highest_NQR_line_MHz": 1.95}, "O6": {"Vzz_1e21_V_per_m2": 11.1, "asymmetry": 0.39, "isotope": "17O", "quadrupole_coupling_size_MHz": 6.85, "highest_NQR_line_MHz": 2.0}, "O7": {"Vzz_1e21_V_per_m2": 8.45, "asymmetry": 0.37, "isotope": "17O", "quadrupole_coupling_size_MHz": 5.23, "highest_NQR_line_MHz": 1.53}, "O8": {"Vzz_1e21_V_per_m2": 11.9, "asymmetry": 0.54, "isotope": "17O", "quadrupole_coupling_size_MHz": 7.4, "highest_NQR_line_MHz": 2.11}, "O9": {"Vzz_1e21_V_per_m2": 9.77, "asymmetry": 0.74, "isotope": "17O", "quadrupole_coupling_size_MHz": 6.04, "highest_NQR_line_MHz": 1.67}, "O10": {"Vzz_1e21_V_per_m2": 10.0, "asymmetry": 0.76, "isotope": "17O", "quadrupole_coupling_size_MHz": 6.19, "highest_NQR_line_MHz": 1.7}, "O11": {"Vzz_1e21_V_per_m2": 12.7, "asymmetry": 0.52, "isotope": "17O", "quadrupole_coupling_size_MHz": 7.88, "highest_NQR_line_MHz": 2.25}}}, "ground_state": {"method": "r²SCAN+U", "program": "dft", "energy_above_hull_meV_per_atom": 40, "magnetic_order": "ferromagnetic"}, "notes_on_the_results": {"notes": ["By Löwdin's projections, Mn1's d orbitals hold 4.89 electrons, and dxy + dx²−y² − (dxz + dyz)/2 − dz² is −0.01, with z along the axis of Vzz; Mn2's d orbitals hold 4.93 electrons, and dxy + dx²−y² − (dxz + dyz)/2 − dz² is −0.45, with z along the axis of Vzz. These counts move charge from anions to cations, so they compare only between sites with like neighbours, and to about 0.03 electron. A positive imbalance makes Vzz more positive, but uneven p orbitals, which aren't counted, often outweigh it.", "Where the asymmetry is near 1, Vzz's sign and axis say little.", "The remaining notes are on the crystal's structure and ground state.", "The crystal's relaxation began in space group C2/c with 32 atoms in the primitive cell, and didn't keep that symmetry.", "The gap depends on the magnetic order: on the k-points of the final runs in r²SCAN+U, an order with opposed spins at +5.8 meV per Mn has a gap about 0.5 eV wider than the given order's.", "The electrons with a U may settle in several states, and this is the lowest that a search found in this cell."]}, "run_times": {"this_property": ["r²SCAN+U single point with electric field gradients (64 atoms, 64 k-points, spin-polarised): 4.9 min on 16 vCPUs (AMD EPYC).", "r²SCAN+U single point (64 atoms, 64 k-points, spin-polarised): 8.7 min on 16 vCPUs (AMD EPYC).", "Together these used 3.6 vCPU-hours."]}}